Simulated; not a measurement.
{"property": "capture of carriers at a defect's level", "host": "α-quartz SiO₂", "formula": "SiO2", "space_group": "P3_221", "defect": "C on a site of O next to N on a site of O", "symbol": "C_O–N_O", "level": "(+3/+2)", "method": "Every value is calculated by DFT, and not measured, in our plane-wave PAW DFT code. Each is under its method's name: the screened hybrid HSE06; DD-r²SCAN, which is r²SCAN with a share of 1/ε∞ = 0.417 of unscreened exact exchange; the middle-range hybrid HISS; or plain r²SCAN, whose gap is too narrow. The cell has 144 sites, on r²SCAN's lattice, with one mean-value k-point and smooth cutoffs centred on 510 eV (HSE06 and HISS) and 540 eV (DD-r²SCAN and r²SCAN). Each charge's start came from a search of many sites, shapes and spins in r²SCAN and HSE06, on an earlier build. HSE06 relaxed those starts. To find two states that a downhill path joins, one charge's structure is then given the other charge and relaxed. Each method relaxed both states at those spins, and followed each along the line through the minima, with closed shells kept unpolarised. Lower electronic states were searched for at both minima's structures, and not at the other points. The points take a looser SCF tolerance than the default, which moved a test's energy by under 0.2 meV. Where the carrier leaves its orbital on the defect, the difference of the two curves is extended as a straight line. Levels have Kumagai and Oba's correction (Phys. Rev. B 89, 195205), and count from that method's own band edges. The ions beyond the cell are added, as a second vibration that a point charge displaces, to the relaxation energies, Huang–Rhys factors, light, barriers and cross-sections. Cross-sections follow Alkauskas, Yan and Van de Walle (Phys. Rev. B 90, 075202), on each method's anharmonic curves. All take HSE06's electron–phonon coupling with the bands within 26 meV of the edge, uncorrected for the cell's charge, and a point charge's Sommerfeld factor at HSE06's harmonic mean mass. That analysis is by our own code. There is no spin–orbit coupling, dispersion term, vibrational entropy or narrowing of the gap by vibrations.", "lab_check": {"result": "This kind missed most of the marks that were set before it was compared with measurements. Only its levels passed. The figures are HSE06's, mostly for Si, Ge and GaN, and no gate oxide or silicon nitride was checked.", "levels": "Passed in HSE06 and DD-r²SCAN, and missed in the other two. 55 of 57 were found, and missed by 0.13 eV on average (10% of the gap), and by up to 0.67. DD-r²SCAN's missed by 0.13, HISS's by 0.18 and r²SCAN's by 0.28. Differences within a host missed by 0.14 eV, which is 90% of their mean size, though those over 0.2 eV had the right sign in 93% of pairs. The only three in oxides (Ga₂O₃ and ZnO) were all about 0.4 eV too shallow (34 to 71% of their depth). HSE06's gaps of GaN and AlN are 8% too narrow, and the other hybrids' 5 to 16% too wide. Oxides' gaps may be further off.", "relaxation_energies": "Missed. 20 were too large by 0.17 eV on average (53% of the measured mean), as an offset and not a factor, and the other hybrids' were larger still. In GaN about 0.07 eV of that comes from how the measured ones are defined. Changes within a host were good to 28%, and those over 0.1 eV had the right sign in 96% of pairs. Ten phonon energies were 37% too low, largely as they leave out the ions beyond the cell.", "light": "Missed. All 16 energies were too low, by 0.45 eV on average (17%; DD-r²SCAN's missed by 12% and HISS's by 11%) and by up to 1.3 in ZnO, though changes over 0.2 eV within a host all had the right sign. Ten widths in GaN were within 11% on average, but their order was unreliable.", "cross_sections": "Missed badly. 30 of 44 got a value. The 16 that release under three times their relaxation energy were off by a median factor of 10, and by up to 10⁵. The other 14 were off by a median factor of about 6,000, and by up to 10¹⁰ or more, nearly all too low, as were all 7 at attractive centres.", "barriers": "Missed. The cross-sections' own had a value for only 11, which missed by 0.02 eV on average, or as much as their size. Of the 16 classical barriers on the curves, 8 were under 0.1 eV, and the rest were 0.12 to 2.3 eV. So a high barrier or a small cross-section here doesn't show that the real capture is slow."}, "known_error": "A random sample, of 69 levels of 25 defects, was repeated in HSE06 in a cell about twice as large, at one k-point. In gaps over 2 eV the levels moved by 0.3% of the gap on average, the relaxation energies by 1.5% of their mean and the barriers by 5% of theirs. In narrower gaps those were 1.3%, 7% and 27%, the last mostly in a few cases. Cross-sections typically moved under twofold, but at worst by over 10⁵ (in Ge). By the later, fuller set of those repeats, about one in nine distances between the minima, and one in seven Huang–Rhys factors, moved by 10% or more. Searching 26 crossings in all coordinates changed their barriers by about 20% of their mean, and lowered 5 by over 0.1 eV. In a small cell, VASP's HSE06 repeated 172 sums of the two relaxation energies to 0.3% of their mean in the wider gaps, and to 0.5% in the narrower. In one more it ended in another electronic state, and was 55% higher. A barrier that rests on an extended curve is rough. Searching 61 defects again, with three times the random moves, found a lower state at 7 of their 183 stable charges (4%).", "definitions": "Q is the mass-weighted distance along the straight line from the higher charge's minimum (x = 0) to the lower's (x = 1). A charge's relaxation energy is its energy at the other's structure above its own minimum. Its phonon energy is from the cell's curvature along Q about that minimum, and its Huang–Rhys factor counts the phonons in its relaxation. A barrier on the curves is the least classical energy at which the two states meet, with the carrier at its band's edge. Tunnelling or a crossing off the line can make a real activation energy far lower, and a repulsive centre's field adds to it. Marcus's is (released − λ)²/4λ, for the mean relaxation energy λ, where the two are within twofold. A capture is inverted if it releases more than the final charge's relaxation energy. Light's energies are vertical ones, between the level and that band's edge. They're given where they lie in the gap and both charges keep the carrier on the defect, and don't show that it glows. A width is at half height, for a Gaussian. It takes one vibration along the line for all those in the cell, and so is narrower than they would give wherever soft and stiff ones both take part. A cross-section is for direct capture by many phonons alone, into one final structure, and is the coefficient over √(3kT/m), with the density-of-states mass. It leaves out capture through excited or hydrogen-like states, other vibrations, Auger capture and light, so a real one can be far larger. The carrier is taken to be in its band, though many oxides trap holes by themselves. A host's atom between the sites, with an empty site beside it, has sometimes just swung aside by about 1 Å, with its bonds whole. A small v is a vacancy.", "notes_with_values_in_HSE06_unless_they_name_another_method": ["Some of these results are doubtful; see the notes after them."], "band_gap_eV": {"HSE06": 7.82, "DD-r²SCAN": 10.58, "HISS": 8.97, "r²SCAN": 6.61}, "level_above_valence_band_eV": {"HSE06": 3.06, "DD-r²SCAN": 4.63, "HISS": 3.71, "r²SCAN": 2.17}, "distance_between_the_minima_u½Å": {"HSE06": 3.79, "DD-r²SCAN": 3.63, "HISS": 3.71, "r²SCAN": 3.6}, "longest_move_of_an_atom_Å": {"HSE06": 0.52, "DD-r²SCAN": 0.5, "HISS": 0.5, "r²SCAN": 0.52}, "part_of_each_relaxation_energy_from_ions_beyond_the_cell_eV": 0.33, "states": [{"charge": 3, "net_spin_μB": 0, "structure_in_HSE06": "One Si lies between the sites, with 3 O at 1.55 to 1.73 Å and 1 N at 1.72 Å. One C lies 0.68 Å from a 2-fold site of O, with 1 N at 1.14 Å and 1 Si at 1.87 Å. One N lies 0.52 Å from a 2-fold site of O, with 1 C at 1.14 Å and 1 Si at 1.72 Å. A 4-fold site of Si is empty, 1.65 Å from the Si, 2.19 Å from the C and 1.51 Å from the N. A 2-fold site of O is empty, 3.26 Å from the Si, 2.89 Å from the C and 2.76 Å from the N. The two empty sites are 1.62 Å apart.", "relaxation_energy_eV": {"HSE06": 2.09, "DD-r²SCAN": 2.23, "HISS": 2.21, "r²SCAN": 1.96}, "phonon_energy_meV": {"HSE06": 50, "DD-r²SCAN": 52, "HISS": 51, "r²SCAN": 49}, "Huang_Rhys_factor": {"HSE06": 38.0, "DD-r²SCAN": 39.0, "HISS": 39.0, "r²SCAN": 36.0}}, {"charge": 2, "net_spin_μB": 1, "structure_in_HSE06": "One Si lies between the sites, with 3 O at 1.57 to 1.78 Å and 1 N at 1.67 Å. One C lies 0.63 Å from a 2-fold site of O, with 1 N at 1.23 Å and 1 Si at 1.84 Å. One N lies 0.62 Å from a 2-fold site of O, with 1 C at 1.23 Å and 1 Si at 1.67 Å. A 4-fold site of Si is empty, 1.61 Å from the Si, 1.78 Å from the C and 1.80 Å from the N. A 2-fold site of O is empty, 3.22 Å from the Si, 2.37 Å from the C and 3.06 Å from the N. The two empty sites are 1.62 Å apart.", "relaxation_energy_eV": {"HSE06": 2.07, "DD-r²SCAN": 2.26, "HISS": 2.24, "r²SCAN": 1.84}, "phonon_energy_meV": {"HSE06": 59, "DD-r²SCAN": 62, "HISS": 61, "r²SCAN": 59}, "Huang_Rhys_factor": {"HSE06": 32.0, "DD-r²SCAN": 34.0, "HISS": 34.0, "r²SCAN": 28.0}}], "electron_capture": {"reaction": "C_O–N_O(+3) + e⁻ → C_O–N_O(+2)", "centre": "attractive", "energy_released_eV": {"HSE06": 4.76, "DD-r²SCAN": 5.95, "HISS": 5.26, "r²SCAN": 4.43}, "barrier_on_the_curves_eV": {"HSE06": "not found, as the level stops moving", "DD-r²SCAN": "not found, as the level stops moving", "HISS": "not found, as the level stops moving", "r²SCAN": "not found, as the level stops moving"}, "Marcus's_barrier_eV": {"HSE06": 0.87, "DD-r²SCAN": 1.53, "HISS": 1.03, "r²SCAN": 0.84}, "emitted_light_eV": {"HSE06": 2.69, "DD-r²SCAN": 3.69, "HISS": 3.02, "r²SCAN": 2.59}, "absorbed_light_that_frees_the_carrier_eV": {"HSE06": 6.85, "DD-r²SCAN": 8.18, "HISS": 7.47, "r²SCAN": 6.39}, "no_cross_section": "The curves give none."}, "hole_capture": {"reaction": "C_O–N_O(+2) + h⁺ → C_O–N_O(+3)", "centre": "repulsive", "energy_released_eV": {"HSE06": 3.06, "DD-r²SCAN": 4.63, "HISS": 3.71, "r²SCAN": 2.17}, "barrier_on_the_curves_eV": {"r²SCAN": 0.01}, "Marcus's_barrier_eV": {"HSE06": 0.12, "DD-r²SCAN": 0.63, "HISS": 0.25, "r²SCAN": 0.01}, "emitted_light_eV": {"HSE06": 0.98, "DD-r²SCAN": 2.4, "HISS": 1.5, "r²SCAN": 0.21}, "its_width_at_0_K_eV": {"HSE06": 0.75, "DD-r²SCAN": 0.8, "HISS": 0.79}, "absorbed_light_that_frees_the_carrier_eV": {"HSE06": 5.13, "DD-r²SCAN": 6.89, "HISS": 5.95, "r²SCAN": 4.01}, "no_cross_section": "No usable electron–phonon coupling was obtained."}, "agreement_between_methods": {"the_level_lies": {"in the gap's lower half": "HSE06, DD-r²SCAN, HISS and r²SCAN"}, "the_electron's_capture_is": {"inverted": "HSE06, DD-r²SCAN, HISS and r²SCAN"}, "the_hole's_capture_is": {"inverted": "HSE06, DD-r²SCAN, HISS and r²SCAN"}, "range_of_λ_among_the_hybrids_as_percent_of_its_mean": 8}, "atoms_in_HSE06": {"orbital_that_takes_the_carrier": "By Löwdin's projections at x = 0.4 and one k-point, which can make like atoms differ, it has 48% on C1 (mostly p), 25% on N1 (mostly p) and 6% on Si3 (mostly s), and 1% on the half of the atoms that is furthest from the defect.", "bonds_and_near_distances_that_change_most_Å_from_+3_to_+2": ["C1–N1 1.139 → 1.227", "O3–Si1 1.728 → 1.779", "Si1–N1 1.717 → 1.668", "Si4–O3 1.813 → 1.771", "O4–Si5 1.655 → 1.625", "Si2–C1 1.873 → 1.843"], "columns": "atom | place at x = 0, in Å from the defect's middle | move to x = 1, in Å | moments at x = 0 and 1, in μB | Bader charges likewise", "nearest_atoms": ["C1 | 1.22 -0.01 0.95 | -0.51 -0.10 0.01 | 0.00 0.49 | 0.82 0.17", "N1 | 0.78 0.43 0.00 | 0.31 0.02 -0.07 | 0.00 0.26 | -1.68 -1.73", "Si1 | 0.19 0.37 -1.61 | 0.07 0.01 0.10 | 0.00 0.05 | 3.31 3.29", "O1 | -0.91 1.47 -1.53 | 0.02 -0.01 0.06 | 0.00 0.01 | -1.65 -1.67", "O2 | -0.28 -1.12 -1.80 | 0.02 0.03 -0.02 | 0.00 0.00 | -1.65 -1.66", "O3 | 1.63 0.62 -2.54 | 0.01 0.04 -0.06 | 0.00 0.00 | -1.69 -1.70", "Si2 | 2.44 -0.67 2.21 | -0.31 0.07 -0.18 | 0.00 0.10 | 3.31 3.27", "Si3 | -3.56 -0.30 1.76 | 0.06 0.00 -0.03 | 0.00 0.01 | 3.28 3.28", "Si4 | 1.86 -0.51 -3.94 | 0.00 0.03 0.00 | 0.00 0.00 | 3.33 3.33", "O4 | 4.35 -1.13 3.85 | 0.08 -0.02 0.09 | 0.00 0.00 | -1.67 -1.67", "Si5 | 4.36 -0.10 5.15 | 0.01 0.02 0.02 | 0.00 0.00 | 3.35 3.35"]}, "curves_in_HSE06": {"columns": "x | Q in u½Å | the cell's energy in eV above its own minimum, of C_O–N_O(+3) | of C_O–N_O(+2). Brackets mark a point that the curve leaves out, as one charge's electrons are changing their state there or before it, and a dash one that wasn't obtained.", "points": ["-0.63 | -2.39 | 2.575 | –", "-0.47 | -1.78 | 1.399 | –", "-0.32 | -1.22 | 0.611 | –", "-0.23 | -0.87 | 0.292 | (2.085)", "0.00 | 0.00 | 0.000 | 1.734", "0.20 | 0.76 | 0.130 | 1.579", "0.40 | 1.52 | 0.361 | 1.282", "0.60 | 2.27 | 0.601 | 0.762", "0.80 | 3.03 | 0.991 | 0.231", "1.00 | 3.79 | 1.753 | 0.000", "1.16 | 4.40 | 2.722 | 0.172", "1.30 | 4.93 | 3.794 | 0.594", "1.47 | 5.56 | 5.242 | 1.370", "1.66 | 6.30 | 6.994 | 2.540"]}, "host_crystal": {"primitive_cell_Å": ["4.9192 0.0000 0.0000", "-2.4596 4.2602 0.0000", "0.0000 0.0000 5.4160"], "supercell_matrix": [[-2, 1, 0], [-2, -3, 0], [2, 1, 2]], "nearest_image_Å": 13, "means_over_directions_in_r²SCAN": {"optical_permittivity": 2.4, "static_permittivity": 4.5, "mean_longitudinal_optical_phonon_meV": 124}, "masses_of_one_band_and_valley_in_HSE06": {"electron": {"density_of_states": 0.49, "harmonic_mean": 0.49}, "hole": {"density_of_states": 4.2, "harmonic_mean": 3.0}}}, "notes_on_the_results": {"notes_with_values_in_HSE06_unless_they_name_another_method": ["The search for starts, in HSE06 or r²SCAN, met a state well under its own lowest C_O–N_O(+3), at this charge or another, in which the host had rearranged further or another defect had formed. That state wasn't taken as a start.", "This C_O–N_O(+2) lies 1.18 eV above the lowest that was found at that charge, and so is metastable. The level between the two charges' lowest states is at 1.89 eV from the valence band's edge.", "C_O–N_O(+2) is never the lowest charge (a negative U), by at least 0.75 eV: +3 and +1 are equal at 1.13 eV from the valence band's edge.", "In HSE06, DD-r²SCAN, HISS and r²SCAN the charge correction of C_O–N_O(+3) is large or fits poorly, so the level is less sure.", "In HSE06, DD-r²SCAN, HISS and r²SCAN the level stops moving along the line before it reaches the conduction band. An excited state, which an extended curve may follow, or other motions could still take it there, so this doesn't show that electrons are captured slowly.", "A level that involves a strongly relaxed state can depend on the cell. "]}, "run_times": ["HSE06 relaxation and search for lower electronic states in our DFT code, 4 runs (144 atoms): 19 to 26 s each on one H100.", "HSE06 in our DFT code: both charges' relaxations, the points of both curves, and the searches for lower electronic states (144 atoms): 135 s on one H100.", "HSE06 relaxation of the perfect supercell, and band edges in the primitive cell, in our DFT code (144 atoms): 15 s on one H200.", "HSE06 electron–phonon couplings with the band edges in our DFT code (144 atoms): 114 s on one H100.", "DD-r²SCAN in our DFT code: both charges' relaxations, the points of both curves, and the searches for lower electronic states (144 atoms): 282 s on one H100.", "DD-r²SCAN relaxation of the perfect supercell, and band edges in the primitive cell, in our DFT code (144 atoms): 14 s on one H200.", "HISS in our DFT code: both charges' relaxations, the points of both curves, and the searches for lower electronic states (144 atoms): 239 s on one H100.", "HISS relaxation of the perfect supercell, and band edges in the primitive cell, in our DFT code (144 atoms): 24 s on one H200.", "r²SCAN in our DFT code: both charges' relaxations, the points of both curves, and the searches for lower electronic states (144 atoms): 831 s on 32 vCPUs (AMD EPYC 9755).", "r²SCAN relaxation of the perfect supercell, and band edges in the primitive cell, in our DFT code (144 atoms): 10 s on 32 vCPUs (AMD EPYC)."]}